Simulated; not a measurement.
{"formula": "MgTi", "space_group": "Pmmn", "property": "Bader charges", "method": {"name": "r²SCAN, with Bader's analysis of the density", "program": "our DFT code", "known_error": "In our tests on over 100 crystals, our DFT code's and VASP's mean charges of an element differed by 0.01 e in the median, and by about 0.3 e at most, in perchlorates, where our DFT code's match a calculation with all the electrons."}, "notes": ["Sites are numbered by element in the order of the structure's list, and are given only where an element's atoms differ by 0.05 e or more.", "A Bader charge is not an oxidation state: in a salt it's usually smaller, and in an alloy it also counts how the atoms share the space.", "Our own script averages the atoms' charges, and gives any maximum of the density on a bond between two like atoms of a non-metal or metalloid to those atoms.", "Electrons between the atoms, as in an electride, count as an atom's unless the density has a maximum there.", "The remaining notes are on the crystal's structure and ground state.", "r²SCAN can give a metal moments that are too large, or that the real one lacks, and can choose the wrong order."], "caution": "Some of these results are doubtful; see the notes after them.", "structure": {"origin_choice": 2, "cell": {"a": 2.93, "b": 4.883, "c": 10.955}, "sites": [["Mg", "2a", 0.25, 0.25, 0.0591], ["Mg", "2b", 0.25, 0.75, 0.211], ["Ti", "2a", 0.25, 0.25, 0.5409], ["Ti", "2b", 0.25, 0.75, 0.6785]], "relaxed_in": "r²SCAN", "starting_structure": "a calculated one from the Open Quantum Materials Database"}, "values": {"mean_charges_e": {"Mg": null, "Ti": -0.71}, "charges_of_unlike_sites_e": {"Ti1": -0.06, "Ti2": -1.36}, "mean_basin_volumes_Å3": {"Mg": 11.8, "Ti": 25.1}, "electrons_outside_the_atoms_per_formula_unit": null}, "ground_state": {"method": "r²SCAN", "program": "our DFT code", "energy_above_hull_meV_per_atom": 55, "magnetic_order": "antiferromagnetic", "kind_of_order_is_decided_in_this_method": false}, "notes_on_the_results": {"notes": ["The density has maxima away from the nuclei, whose 0.24 electrons per formula unit belong to no atom.", "Some are so faint that a small change of the density could remove them. Mg has +0.95 e with them and about +0.71 without, so its charge is not settled.", "The basins leave out 6% of the cell, where the density is under 0.001 electrons per bohr³ or belongs to no atom.", "The remaining notes are on the crystal's structure and ground state.", "Another structure of this formula, one from Alexandria in space group Cmme, lies 27 meV per atom below the crystal.", "The magnetic order is undecided, since the lowest states are too close to rank with confidence.", "In its magnetic order, a distortion shifts atoms by up to 0.03 Å, which is averaged out in the structure that is given."]}, "run_times": {"this_property": ["Our DFT code, r²SCAN single point with Bader charges (32 atoms, 144 k-points, spin-polarised): 5.4 min on 16 vCPUs (Intel Xeon)."]}}